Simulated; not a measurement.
{"step": "Al(CH3CH(CH2)CH3)3* → Al(CH3CH(CH2)CH3)2* + CH3CH(CH2)CH3*", "covered_by": "(EtCp)*, 3 in the cell, or 1.9 a nm²", "abbreviations": {"CH3CH(CH2)CH3": "isobutyl, C4H9", "EtCp": "ethylcyclopentadienyl, C7H9"}, "face": "RuAl(100)", "about": "Part of a network of reactions for the thermal atomic layer deposition of RuAl on itself. The slab was cut from the crystal at rev-vdW-DF2's lattice (a = 2.993 Å), and is 8.8 Å thick, with its lowest 57% of atoms held and Al outermost. In rev-vdW-DF2 it had the lowest surface energy of 8 endings of 5 low-index faces that aren't polar, each in its smallest cell, at chemical potentials midway between those of the film's equilibria with its two neighbouring solids. In rev-vdW-DF2's tests of this slab with Cl, CO and an adatom, a finer k-mesh than the energies' moved an energy of adsorption by up to 0.02 eV (0.9%), a wider cell (where the site was the same) by 0.02 eV (0.9%), and more held layers by 0.02 eV (1.2%), where the percentages are of those energies' mean size.", "method": "Plane-wave PAW DFT in our DFT code. rev-vdW-DF2 made the structures and vibrations, from starts that learned potentials proposed, and r²SCAN+rVV10, optB88-vdW and RPBE are single points on those structures. optB88-vdW is close kin to rev-vdW-DF2, so their agreement shows little. RPBE has no dispersion, so it binds large fragments too weakly, to the slab and to each other. A star marks what is adsorbed. Energies are electronic, with no zero-point energy unless they say so. PET-MAD ran with D3 dispersion. The slab is Al72Ru54, with its lowest 72 atoms held, in a cell of 1.61 nm² by 30 Å, with a dipole correction. Its k-mesh is 2×2 shifted for structures and 3×3 for energies, which are extrapolated from a Gaussian smearing of 0.2 eV. Each energy had a search for lower electronic states. rev-vdW-DF2's also tested for a magnet, and the other methods have spin only where it found one. In a bond or a structure the slab's atoms are marked (s) and the layer's (l), and z is from the slab's highest atom under the layer alone. Atoms count as bonded within 1.22 times the sum of their covalent radii plus 0.1 Å, and hollows of different stacking aren't told apart. Wavenumbers are with the slab held still, so by the reduced mass the stretch of a bond to one of its atoms is too low, by up to about half where that atom is much the lighter. The layer is held still too, so the stretch of a heavy atom's bond to one of its light atoms can be several times too low. The layer's copies are spectators, and whatever the equation names is added to them. Every structure has that same count, which stay whole on the slab but are arranged anew, and its energy is taken against the layer alone, as its own search arranged it, which needn't be the lowest way. What is added can squeeze the spectators into the rest of a small cell, which can cost more than on a wide face at this coverage. Only a metal atom that is added, bare or in a complex, may bond to spectators, and not if one of its ligands is their like. Any other bond to one counts as another species, and so as another step. Whether such a layer would form, or last at a process's temperature, isn't tested here. Each reactant and product is at its lowest found, in a cell of its own with the whole layer. But Al(CH3CH(CH2)CH3)3* was sought by landing the free molecule, so a lower form may lie behind a barrier. A path may pass through such a form, and the values still count from the given one.", "the_layer_alone_in_rev-vdW-DF2": {"copies_by_their_bonds": {"C to 1 Al": 3}}, "search": "The learned potential PET-MAD began 18 scans and 40 guesses with the bonds half made, tried tops in 112 further arrangements of the spectators, and refined the lowest. A further search put DFT's top on the clean face among the spectators. DFT tried only the lowest few paths, and a lower one may exist. Moves between sites, of the spectators too, are taken to be faster than the step.", "known_errors": ["Against 15 barriers of small molecules on Ru, Rh, Ir and NiAl, derived from measurements (three are those of functionals that match molecular beams, one of them RPBE), the mean absolute error was 0.41 eV (46% of the mean size) in rev-vdW-DF2, 0.50 (55%) in r²SCAN+rVV10, 0.35 (39%) in optB88-vdW and 0.16 (18%) in RPBE. On average rev-vdW-DF2 put the 7 from the gas 0.56 eV (77%) too low, the 5 splittings on the surface 0.29 eV (31%) too low and the 3 recombinations 0.28 eV (22%) too high. In rev-vdW-DF2, 29 differences between them of over 0.2 eV (0.87 on average) were 58% off, and 86% had the right sign. So rev-vdW-DF2 missed our pass mark (0.2 eV and 25%, with differences under 50% off and 85% right in sign). RPBE met it. Trends between faces are barely tested. No measured case had a halogen, a precursor or a large ligand, or was on Mo or a silicide.", "In all 26 whole reactions that were checked against tabulated enthalpies (of metal halides, carbonyls and RuO₄), all four methods put the way from the gaseous precursor to the film too far uphill, by a mean 1.6 to 1.9 eV a molecule (47% to 57% of the mean size). Their spread doesn't show this error, and how it's shared among the steps is unknown.", "That check is of clean faces. Among spectators only two values were checked, water's binding among O on Ru and CO's barrier to burning among O on Rh (with 0.44 of a layer, against the measured 0.5), and the mean absolute error was 0.18 eV (20% of the mean size) in rev-vdW-DF2, 0.33 (37%) in r²SCAN+rVV10, 0.18 (21%) in optB88-vdW and 0.27 (30%) in RPBE. These are too few for a pass.", "A lower arrangement may exist. A fragment that is no step's reactant has seldom had such a start.", "Of 161 random states and tops on covered faces, a search twice as long from another seed found one lower by over 0.1 eV for 29 (18%), by 1.12 eV at most, and only a higher one for 25. It found one for 1 of the 2 that had none.", "In 14 random cases with no spin in the narrower cells, VASP's r²SCAN+rVV10 gave the saddles' heights over their two ends within 0.008 eV of this program's on average (1.0% of their mean size), and 0.04 eV at worst."], "outcome": "The top is a saddle that was converged on DFT's forces, with a negative curvature along its mode. DFT relaxations from its two sides gave the structures before and after it. Those could stop at 0.05 eV/Å, so either may be a shelf and no true minimum.", "top_above_the_reactants_eV": {"covered": {"r²SCAN+rVV10": 1.14, "optB88-vdW": 0.68, "RPBE": 1.62}, "clean": {"rev-vdW-DF2": 0.71, "r²SCAN+rVV10": 1.01, "optB88-vdW": 0.62, "RPBE": 0.34}}, "top_above_the_free_molecule_eV": {"covered": {"r²SCAN+rVV10": 0.13, "optB88-vdW": -0.6, "RPBE": 2.29, "signs": "differ"}, "clean": {"rev-vdW-DF2": -0.97, "r²SCAN+rVV10": -0.82, "optB88-vdW": -1.16, "RPBE": 0.55}}, "rise_of_the_top_from_the_clean_face_eV": {"r²SCAN+rVV10": 0.95, "optB88-vdW": 0.55, "RPBE": 1.74, "signs": "agree"}, "rates": {"about": "By transition-state theory, at kT/h over the highest in free energy of the top and the two sides, with no tunnelling, diffusion or count of equivalent paths. Where two fragments meet, a constant is per site, and is to be multiplied by both coverages. The adsorbate's atoms vibrate harmonically on a rigid slab, with imaginary modes and those under 50 cm⁻¹ raised to that, which understates the entropy of what is loosely bound. They leave out the layer's own vibrations and the entropy of its arrangements. The products apart have no energy here, so no rise to them is counted.", "°C": [200, 300, 400], "forward": {"rev-vdW-DF2_zero_point_change_to_the_top_eV": -0.02, "rev-vdW-DF2_prefactor_over_the_top_at_300_°C_per_s": "2.1e+11", "log10_rate_constant_per_s": {"rev-vdW-DF2": [3.7, 5.0, 6.0], "r²SCAN+rVV10": [-0.6, 1.4, 2.9], "optB88-vdW": [4.3, 5.6, 6.4], "RPBE": [-5.7, -2.8, -0.7], "range": [10.0, 8.4, 7.1], "range_without_RPBE": [4.9, 4.2, 3.5]}}, "from_the_gas": {"about": "Of an ideal gas that is trapped at every collision, and then either leaves or takes this step, on 15 sites a nm². It assumes a free way to where the path begins, which may be a ready hole in the layer, so the real chance may be orders of magnitude lower.", "collisions_per_site_and_s_at_10_Pa": [5700.0, 5200.0, 4800.0], "log10_chance_per_collision_if_the_way_in_is_free": {"rev-vdW-DF2": [-5.9, -6.2, -6.3], "r²SCAN+rVV10": [-9.5, -9.1, -8.7], "optB88-vdW": [-1.7, -2.6, -3.3], "RPBE": [-32.5, -28.1, -25.0], "range": [30.8, 25.5, 21.7], "range_without_RPBE": [7.8, 6.5, 5.4]}}}, "in_rev-vdW-DF2": {"apart": {"Al(CH3CH(CH2)CH3)3*": "no bond to the slab"}, "along_the_path": {"before": {"eV_against_the_top_on_the_structures_mesh": -0.36, "parting_Al1–C2_Å": 2.06, "bonded": "no bond to the slab; Al to a spectator's C"}, "top": {"eV_against_the_top_on_the_structures_mesh": 0.0, "parting_Al1–C2_Å": 2.38, "bonded": "C to 1 Al; Al to a spectator's C"}, "after": {"eV_against_the_top_on_the_structures_mesh": -0.08, "parting_Al1–C2_Å": 2.9, "bonded": "C to 1 Al; Al to a spectator's C"}}, "at_the_top": {"bonds_to_the_slab_Å": {"C2–Al(s)": [2.27]}, "own_bonds_Å": {"Al1–C2": 2.38, "C2–C5": 1.52, "C5–C7": 1.52, "C5–C11": 1.53, "Al1–C15": 2.0, "C15–C18": 1.54, "C18–C20": 1.53, "C18–C24": 1.53, "Al1–C28": 2.01, "C28–C31": 1.54, "C31–C33": 1.53, "C31–C37": 1.53}, "bader_charge_e": -0.08, "bader_charges_e": {"Al1": 2.2, "C2": -0.75, "C5": 0.09, "C7": 0.01, "C11": 0.02, "C15": -0.67, "C18": 0.1, "C20": 0.01, "C24": 0.03, "C28": -0.65, "C31": 0.09, "C33": 0.02, "C37": 0.02}, "work_function_eV": {"the_layer_alone": 3.45, "with_it": 3.54}, "wavenumbers_cm-1": "364i 48 57 64 67 74 87 91 99 105 118 127 138 147 154 174 192 225 240 243 253 261 280 288 300 339 345 368 371 383 398 415 460 496 530 570 595 626 674 787 794 800 815 869 895 895 916 940 941 949 952 956 958 1009 1013 1019 1029 1082 1141 1163 1165 1168 1173 1175 1195 1199 1241 1253 1299 1302 1320 1322 1335 1343 1344 1345 1360 1363 1366 1389 1391 1423 1428 1432 1437 1437 1440 1442 1446 1449 1452 1454 1461 2532 2864 2868 2882 2883 2912 2917 2922 2923 2926 2929 2932 2939 2967 2981 2987 2988 2993 2994 2995 2995 2997 3002 3004 3005 3011 3104", "to_the_nearest_spectators_Å": ["Al1–C(l) 2.16", "H30–H(l) 1.96", "H9–H(l) 2.14"], "structure_Å": "Al1 0.00 0.00 4.03; C2 1.66 -0.14 2.32; H3 1.67 0.93 2.54; H4 0.72 -0.65 2.07; C5 2.86 -0.98 2.73; H6 3.31 -1.43 1.79; C7 3.99 -0.14 3.32; H8 4.87 -0.77 3.50; H9 4.28 0.67 2.64; H10 3.68 0.31 4.27; C11 2.55 -2.19 3.60; H12 3.46 -2.80 3.74; H13 1.78 -2.83 3.15; H14 2.20 -1.89 4.60; C15 0.67 0.63 5.80; H16 1.55 0.00 6.00; H17 -0.11 0.24 6.48; C18 0.99 2.08 6.20; H19 1.28 2.07 7.27; C20 -0.24 2.98 6.08; H21 -0.56 3.07 5.03; H22 -0.03 4.00 6.46; H23 -1.09 2.58 6.66; C24 2.17 2.65 5.42; H25 3.07 2.05 5.56; H26 1.95 2.67 4.34; H27 2.40 3.68 5.72; C28 -0.92 -1.79 3.94; H29 -0.33 -2.41 3.24; H30 -1.86 -1.57 3.39; C31 -1.30 -2.64 5.16; H32 -1.69 -3.61 4.79; C33 -2.43 -2.00 5.97; H34 -3.34 -1.89 5.36; H35 -2.14 -1.00 6.34; H36 -2.69 -2.62 6.85; C37 -0.11 -2.97 6.07; H38 -0.41 -3.66 6.87; H39 0.71 -3.45 5.50; H40 0.30 -2.07 6.54; Al(s) 1.61 0.21 0.08; C(l) -1.25 1.14 2.69; H(l) -2.64 -3.14 2.51; H(l) 3.74 2.74 2.79"}}, "notes": ["Al(CH3CH(CH2)CH3)3* is bound differently on the clean face (Al to 4 Al and 1 Ru; C to 1 Al (×2); H to 1 Al), so the two faces' values are of unlike states.", "The two faces' tops are bound in unlike ways, so their difference includes a change of path.", "In RPBE the reactant lies above the free molecule at this structure, so barriers and rates from that state mean little there."], "doubts": ["The barrier to getting through the layer from the gas has no estimate here, and may be what limits this step."], "run_times": ["a search for a fragment's layers with the learned potential PET-MAD (302 atoms): 15,722 s on 16 vCPUs (Intel Xeon).", "anneals by molecular dynamics, and relaxations with a learned potential, and not DFT (174 atoms): 101 s on one shared H100.", "relaxations with a learned potential, and not DFT (174 atoms): 2 s on one shared H100.", "rev-vdW-DF2 relaxation of a slab in our DFT code, 5 runs (174 atoms): 283 to 1,190 s each on 16 vCPUs (AMD EPYC, Intel Xeon).", "rev-vdW-DF2 single point on a slab in our DFT code, with a search for lower electronic states, 2 runs (174 atoms): 85 to 682 s each on 16 vCPUs (AMD EPYC, Intel Xeon).", "a search for a fragment's poses with the learned potential PET-MAD (166 atoms): 1,411 s on 16 vCPUs (AMD EPYC).", "a search for a step's saddles with the learned potential PET-MAD, 3 runs (166 to 214 atoms): 4,195 to 9,215 s each on 16 vCPUs (AMD EPYC).", "a search for a fragment's poses among spectators with the learned potential PET-MAD (214 atoms): 1,524 s on 16 vCPUs (AMD EPYC).", "rev-vdW-DF2 search for a saddle and its ends in our DFT code, with the learned potential PET-MAD choosing the steps (214 atoms): 4,889 s on 16 vCPUs (Intel Xeon).", "r²SCAN+rVV10 single point on a slab in our DFT code, with a search for lower electronic states (174 atoms): 469 s on 16 vCPUs (AMD EPYC).", "optB88-vdW single point on a slab in our DFT code, with a search for lower electronic states (174 atoms): 160 s on 16 vCPUs (Intel Xeon).", "RPBE single point on a slab in our DFT code, with a search for lower electronic states (174 atoms): 151 s on 16 vCPUs (Intel Xeon).", "rev-vdW-DF2 single point on a slab in our DFT code, with a search for lower electronic states (214 atoms): 442 s on 32 vCPUs (Intel Xeon).", "r²SCAN+rVV10 single point on a slab in our DFT code, with a search for lower electronic states (214 atoms): 153 s on 32 vCPUs (AMD EPYC).", "optB88-vdW single point on a slab in our DFT code, with a search for lower electronic states (214 atoms): 74 s on 32 vCPUs (AMD EPYC).", "RPBE single point on a slab in our DFT code, with a search for lower electronic states (214 atoms): 101 s on 32 vCPUs (Intel Xeon).", "rev-vdW-DF2 force constants of an adsorbate by finite differences in our DFT code, 7 runs (214 atoms): 877 to 3,871 s each on 16 vCPUs (AMD EPYC, Intel Xeon)."]}